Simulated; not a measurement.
{"formula": "Nb3RuPt2", "space_group": "Pmma", "property": "plasma frequency and Fermi velocity", "method": {"name": "r²SCAN", "program": "The DFT code and BoltzTraP2 26.3.1", "known_error": "In our tests on 28 metals, its plasma frequencies missed the measured ones by 13% in the median and were mostly too high, most of all in the magnets Fe and FeSn, at 1.7 and 2.6 times the measured."}, "notes": ["BoltzTraP2 interpolated the bands from 12220 irreducible k-points. The sums over the Fermi surface are at 300 K, without spin–orbit coupling. The plasma frequency is Drude's, unscreened. All electrons are taken to have one mean free path λ, which isn't calculated. Correlations that make electrons heavier are left out.", "These are the figures of the magnetic order that is given, and can change much with that order."], "caution": "The crystal's structure or ground state is in some doubt; see the notes after the results.", "values": {"plasma_frequency_eV": 4.28, "rms_fermi_velocity_1e5_m_per_s": 3.94, "resistivity_times_mean_free_path_1e-16_ohm_m2": 11.6, "lowest_plasma_frequency_eV": 2.89, "highest_plasma_frequency_eV": 5.31, "resistivity_times_mean_free_path_along_best_axis_1e-16_ohm_m2": 7.74, "resistivity_times_mean_free_path_along_worst_axis_1e-16_ohm_m2": 22.2}, "structure": {"cell": {"a": 13.837, "b": 2.827, "c": 4.956}, "sites": [["Nb", "2e", 0.25, 0, 0.1959], ["Nb", "4i", 0.0916, 0, 0.8121], ["Ru", "2f", 0.25, 0.5, 0.6849], ["Pt", "4j", 0.0801, 0.5, 0.319]], "relaxed_in": "r²SCAN", "starting_structure": "a calculated one from the Open Quantum Materials Database"}, "ground_state": {"method": "r²SCAN", "program": "dft", "energy_above_hull_meV_per_atom": 79, "magnetic_order": "antiferromagnetic", "kind_of_order_is_decided_in_this_method": false}, "notes_on_the_results": {"notes": ["The plasma frequency is 5.31 eV along b, 4.29 along c and 2.89 along a, with a root mean square of 4.28. On their own k-mesh, these sums have 0.73 states per eV and atom at the Fermi level.", "The resistivity times λ is 7.74 × 10⁻¹⁶ Ω m² along b, 11.9 along c and 22.2 along a, with a harmonic mean of 11.6.", "The remaining notes are on the crystal's structure and ground state.", "The magnetic order is undecided, since the lowest states are too close to rank with confidence. DFT often gives a metal weak moments that the real one lacks, so this one's may not be real."]}, "run_times": {"this_property": ["r²SCAN single point with band energies, 94 runs (24 atoms, 240 k-points, spin-polarised): from 45 s (bands at 114 k-points) to 6.0 min (bands at 249 k-points) on 16 vCPUs, summing to 4.0 h.", "BoltzTraP2, band interpolation and Boltzmann transport, 5 runs (24 atoms): from 4 s (50 bands, 46 irreducible k-points) to 33 s (52 bands, 1,743 irreducible k-points) on 4 vCPUs (AMD EPYC), summing to 59 s.", "BoltzTraP2, band interpolation and Boltzmann transport, 2 runs (24 atoms, 52 bands): 1.7 min (4,550 irreducible k-points) and 12 min (12,220 irreducible k-points) on 32 vCPUs.", "Together these used 71 vCPU-hours."]}}